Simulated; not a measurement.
{"formula": "CrPt2Cu", "space_group": "I4/mmm", "property": "Bader charges", "method": {"name": "r²SCAN, with Bader's analysis of the density", "program": "our DFT code", "known_error": "In our tests on over 100 crystals, our DFT code's and VASP's mean charges of an element differed by 0.01 e in the median, and by about 0.3 e at most, in perchlorates, where our DFT code's match a calculation with all the electrons."}, "notes": ["A Bader charge is not an oxidation state: in a salt it's usually smaller, and in an alloy it also counts how the atoms share the space.", "Our own script averages the atoms' charges, and gives any maximum of the density on a bond between two like atoms of a non-metal or metalloid to those atoms.", "Electrons between the atoms, as in an electride, count as an atom's unless the density has a maximum there.", "The values leave out spin–orbit coupling.", "The remaining notes are on the crystal's structure and ground state.", "r²SCAN can give a metal moments that are too large, or that the real one lacks, and can choose the wrong order."], "values": {"mean_charges_e": {"Cr": 1.14, "Pt": -0.7, "Cu": 0.26}, "mean_basin_volumes_Å3": {"Cr": 9.6, "Pt": 17.8, "Cu": 10.6}}, "structure": {"cell": {"a": 3.891, "c": 7.358}, "sites": [["Cr", "2a", 0, 0, 0], ["Pt", "4d", 0, 0.5, 0.25], ["Cu", "2b", 0, 0, 0.5]], "relaxed_in": "r²SCAN", "starting_structure": "a calculated one from the Alexandria database"}, "ground_state": {"method": "r²SCAN", "program": "our DFT code", "energy_above_hull_meV_per_atom": 0, "magnetic_order": "antiferromagnetic"}, "repeats": [{"of": "Bader's analysis", "report": ["The program critic2 divided VASP's r²SCAN density of our DFT code's structure among the atoms by Bader's method.", "Bader charges, in e, as each element's mean: Cr +1.12, Pt −0.69 and Cu +0.25."]}], "run_times": {"this_property": ["Our DFT code, r²SCAN single point with Bader charges (16 atoms, 1,152 k-points, spin-polarised): 2.8 min on 16 vCPUs (AMD EPYC)."]}}